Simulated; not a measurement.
{"formula": "WMo2Te4Se2", "space_group": "P3m1", "property": "band gap", "method": {"name": "HSE06, without phonons or spin–orbit coupling, but for the values that name the coupling", "program": "dft"}, "notes": ["The change that spin–orbit coupling makes to the gap is from HSE06 made self-consistent with it.", "In our tests on 16 gaps under 4 eV, HSE06 with the coupling was 0.2 eV narrower than measured on average, and it can be 1 eV narrower in an ionic crystal."], "values": {"band_gap_eV": 0.87, "gap_type": "direct", "valence_top_at": "H", "conduction_bottom_at": "H", "least_direct_gap_eV": 0.87, "band_gap_with_spin_orbit_eV": 0.71, "least_direct_gap_with_spin_orbit_eV": 0.71}, "structure": {"cell": {"a": 3.451, "c": 21.477}, "sites": [["W", "1a", 0, 0, 0], ["Mo", "1a", 0, 0, 0.348], ["Mo", "1b", "1/3", "2/3", 0.6826], ["Te", "1a", 0, 0, 0.5974], ["Te", "1a", 0, 0, 0.7677], ["Te", "1b", "1/3", "2/3", 0.2629], ["Te", "1b", "1/3", "2/3", 0.4332], ["Se", "1b", "1/3", "2/3", 0.0752], ["Se", "1b", "1/3", "2/3", 0.9248]], "relaxed_in": "r²SCAN+rVV10", "starting_structure": "a calculated one from the Alexandria database"}, "ground_state": {"method": "r²SCAN+rVV10", "program": "dft", "energy_above_hull_meV_per_atom": 42, "band_gap_eV": 0.6, "band_gap_with_spin_orbit_eV": 0.51, "magnetic_order": "none"}, "notes_on_the_results": {"notes": ["The conduction bands are as low at K, to within 0.01 eV."], "on_the_method": {"known_error": "In our tests on 27 semiconductors to which it gave under 1 eV, HSE06 missed the measured gap by 0.2 eV on average."}}, "run_times": {"this_property": ["HSE06 single point with band energies, 2 runs (9 atoms): 31 s (25 k-points, bands at 2 k-points) and 97 s (144 k-points, bands at 4 k-points) on 16 vCPUs (AMD EPYC).", "HSE06 single point (9 atoms, 144 k-points): 3.0 min on 16 vCPUs (AMD EPYC).", "HSE06+SOC single point with band energies (9 atoms, 25 k-points, bands at 2 k-points): 4.0 min on 16 vCPUs (AMD EPYC).", "Together these used 2.4 vCPU-hours."]}}